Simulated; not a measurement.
{"formula": "CaZnSbF", "space_group": "P4/nmm", "property": "elastic stiffness", "method": {"name": "r²SCAN, from the stresses under strains of about 1% with the atoms relaxed, at 0 K", "program": "dft", "known_error": "In our tests of r²SCAN on semiconductors and insulators without moments, the bulk modulus was typically 6% from the measured one (167 crystals), and the shear modulus 4%, mostly too high (57)."}, "notes": ["The constants are the independent ones, in Voigt's notation, with x along a and y in the plane of a and b.", "The first three moduli are a polycrystal's, as Hill's means of Reuss's and Voigt's bounds, and they give the sound speeds and the Debye temperature. The hydrostatic bulk modulus is a single crystal's, in the limit of zero pressure. The minimum conductivity is Cahill's estimate of what vibrations alone would carry in the same solid fully disordered, at high temperature, and isn't the crystal's.", "An elastically stable crystal can still have unstable vibrations.", "The values leave out spin–orbit coupling.", "The remaining notes are on the crystal's structure and ground state.", "With spin–orbit coupling a gap in r²SCAN is usually too narrow, so it needn't be nearer the real one than the gap without."], "caution": "The crystal's structure or ground state is in some doubt; see the notes after the results.", "values": {"bulk_modulus_GPa": 56.2, "shear_modulus_GPa": 20.9, "young_modulus_GPa": 55.8, "poisson_ratio": 0.33, "elastically_stable": true, "elastic_constants_GPa": {"C11": 124, "C12": 18.9, "C13": 36.3, "C33": 78.8, "C44": 14.9, "C66": 11.3}, "density_g_per_cm3": 5.13, "hydrostatic_bulk_modulus_GPa": 55.6, "bulk_modulus_bounds_GPa": [55.6, 56.8], "shear_modulus_bounds_GPa": [17.8, 24.0], "universal_anisotropy_index": 1.8, "bulk_over_shear_modulus": 2.69, "young_moduli_along_x_y_z_GPa": [108, 108, 60.4], "linear_compressibilities_along_x_y_z_per_TPa": [4.91, 4.91, 8.17], "longitudinal_sound_speed_km_per_s": 4.05, "transverse_sound_speed_km_per_s": 2.02, "mean_sound_speed_km_per_s": 2.26, "debye_temperature_K": 249, "minimum_lattice_thermal_conductivity_W_per_m_K": 0.61}, "structure": {"origin_choice": 2, "cell": {"a": 4.162, "c": 9.204}, "sites": [["Ca", "2c", 0.25, 0.25, 0.3717], ["Zn", "2a", 0.75, 0.25, 0], ["Sb", "2c", 0.25, 0.25, 0.812], ["F", "2b", 0.75, 0.25, 0.5]], "relaxed_in": "r²SCAN", "starting_structure": "a calculated one from the Alexandria database"}, "ground_state": {"method": "r²SCAN", "program": "dft", "energy_above_hull_meV_per_atom": 44, "magnetic_order": "none"}, "notes_on_the_results": {"notes": ["The remaining notes are on the crystal's structure and ground state.", "Without spin–orbit coupling, a narrow gap in r²SCAN of a compound of Sb, Te, Hg or Tl can be too wide as well as too narrow."]}, "run_times": {"this_property": ["r²SCAN relaxation in a fixed cell for the elastic constants, 4 runs (8 atoms, 294 k-points): from 10 s (3 steps) to 16 s (4 steps) on 16 vCPUs (AMD EPYC), summing to 53 s.", "r²SCAN relaxation in a fixed cell for the elastic constants (8 atoms, 294 k-points, 3 steps): 16 s on 4 vCPUs (AMD EPYC).", "Together these used 15 vCPU-minutes."]}}